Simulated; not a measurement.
{"formula": "Ag3SbSe2S2", "space_group": "C2", "property": "point defect", "of": {"defect": "Er on Ag's site", "site": ["Ag", "2a", 0, 0, 0]}, "method": {"name": "r²SCAN+rVV10 supercell at one k-point, searched from several starting structures in PBEsol, corrected for its size, and set against HSE06's band edges, with the 4f electrons of Er held in the core, as many as Er³⁺ has", "program": "VASP 6.6.1, with our DFT code for the band edges and the permittivity, and pydefect 0.10.1 for the correction", "known_error": "This sort of defect wasn't checked systematically, but donors' levels deeper than 0.1 eV were 0.4 eV from measured ones on average, and anion vacancies' 0.6 eV; any level at which the 4f shell of Er gains or loses an electron is missing, and so is any charge that needs one; formation energies were 0.5 eV off for Schottky and Frenkel pairs, nearly all in halides, and a like calculation of neutral oxygen vacancies was 0.8 eV off."}, "notes": ["Charges from +2 to 0 were calculated, in a supercell of 48 atoms whose images lie 10.7 Å apart. There, at one mean-value k-point, away from Γ, VASP relaxed 13 defect structures with PBEsol, and then, with r²SCAN+rVV10, the best at each charge that the defect held. A relaxation stops, often at its first step in the second functional, once it is predicted to gain under 4 meV more in the first or 8 meV in the second, and that gain is counted. One that runs out of steps may have up to 50 meV left. The size correction (after Kumagai and Oba) uses a static permittivity of 10.7 to 14.6 by axis. Of two sites it is on the one that is lowest at a charge of +2, by 0.03 eV in PBEsol. Its other charges were started only there, and on another site its levels may differ.", "Only the nearest neighbours are listed, so longer bonds may be left out.", "The remaining notes are on the crystal's structure and ground state.", "r²SCAN+rVV10 puts Cu's and Ag's filled d levels too high, so such a compound's gap is typically 0.6 to 1.1 eV too narrow, and can close."], "caution": "Some of these results are doubtful; see the notes after them.", "structure": {"cell": {"a": 12.639, "b": 5.698, "c": 6.149, "beta": 118.61}, "sites": [["Ag", "2a", 0, 0, 0], ["Ag", "4c", 0.2191, 0.3434, 0.2694], ["Sb", "2b", 0, 0.4438, 0.5], ["Se", "4c", 0.1435, 0.169, 0.8354], ["S", "4c", 0.1099, 0.6717, 0.3511]], "relaxed_in": "r²SCAN+rVV10", "starting_structure": "a calculated one from the Open Quantum Materials Database"}, "values": {"host_band_gap_eV": 1.08, "stable_charges": [2, 0], "further_charges_may_be_stable": true, "transition_levels": [{"charges": "+2/0", "above_valence_band_eV": 0.6, "below_conduction_band_eV": 0.48}], "formation_energy_with_fermi_level_at_valence_band_top_eV": {"+2": 0.99, "+1": 1.69, "0": 2.19}, "formation_energy_with_fermi_level_in_mid_gap_eV": 2.07, "growth_for_these_energies": {"favours_the_defect": "most", "chemical_potentials_from_elements_at_0_K_eV": {"Er": -5.9, "Ag": -0.16}, "in_equilibrium_with": ["the phases into which the crystal would decompose, in its place", "solid AgSe₂ (structure by analogy)", "solid AgSbSe₂ (structure by analogy)", "solid Ag₂Se from the Materials Project", "solid ErAgS₂", "solid AgSbS₂ from the Materials Project"]}, "capture_of_a_carrier": {"charge_before": 1, "captures": "electron", "zero_phonon_line_eV": 0.57, "relaxation_energy_eV": 0.48, "mean_phonon_energy_meV": 17, "huang_rhys_factor": null, "classical_barrier_to_nonradiative_capture_eV": 0.0, "emission_peak_if_radiative_eV": null, "emission_width_at_300_K_eV": null}}, "ground_state": {"method": "r²SCAN+rVV10", "program": "our DFT code", "energy_above_hull_meV_per_atom": 42, "magnetic_order": "none"}, "notes_on_the_results": {"notes": ["Aligned by the mean electrostatic potential, HSE06's valence-band top lies 0.38 eV below r²SCAN+rVV10's, and its conduction-band bottom 0.17 eV above r²SCAN+rVV10's, whose gap is 0.53 eV with the supercell's settings. These values leave out spin–orbit coupling, which hardly changes the ground state's gap. Unless it is said below, a deep level stays put while those edges move, so its depth changes by that edge's shift.", "The level (+2/0) takes more than one electron at once, but there the charge +1 lies 0.10 eV higher, so near that a negative U isn't shown.", "At a charge of +2, it has 2 S at 2.62 Å, 2 Se at 2.79 Å and 1 Ag at 3.29 Å, where Ag had 2 Se at 2.65 Å, 2 S at 2.69 Å and 2 Ag at 3.14 Å (of which 1 Ag is now 3.80 Å away), and lies 0.6 Å off the site. At a charge of 0, it has 2 S at 2.45 to 2.62 Å, 2 Se at 2.77 to 2.80 Å and 1 Ag at 3.26 Å, where Ag had 2 Se at 2.65 Å, 2 S at 2.69 Å and 2 Ag at 3.14 Å (of which 1 Ag is now 3.56 Å away), and lies 0.7 Å off the site, and one S atom has moved 1.0 Å towards the defect's site.", "These energies put the crystal 42 meV per atom above its competing phases of other formulas, so it is taken as level with them, which narrows the chemical potentials' range or fixes them.", "At a charge of +1 the defect can capture an electron from the conduction-band bottom, which frees 0.57 eV. The atoms then move, by 12.0 amu^½ Å in mass-weighted distance, and give 0.48 eV to phonons, so the emission peaks at 0.10 eV. Of that relaxation, 0.03 eV is the correction for the cell's size, mostly for the ions' polarisation beyond it. The motion and its forces are only those within the cell. By the forces that set off that motion, the phonons' mean energy is 17 meV, and so the Huang–Rhys factor is 29. That makes the band 0.21 eV wide at half its height in the cold, and 0.38 eV at 300 K. The two states' parabolas cross 0.00 eV up, which is the classical barrier to capture without light. Any error in HSE06's gap passes into these energies. This capture is at the level (+1/0), 0.51 eV above the valence-band top and 0.57 eV below the conduction-band bottom. That isn't among the levels above, since the state at a charge of +1 misses being stable by 0.10 eV where it comes nearest. In that state, with one unpaired electron and 65% of the atoms' spin on two S, one Sb and two Se, it has 2 S at 2.52 to 2.62 Å, 2 Se at 2.78 Å and 1 Ag at 3.25 Å, where Ag had 2 Se at 2.65 Å, 2 S at 2.69 Å and 2 Ag at 3.14 Å (of which 1 Ag is now 3.99 Å away), and lies 0.7 Å off the site. Stiff modes rule the phonons' mean energy, and far softer ones the atoms' motion, so that Huang–Rhys factor can't be trusted. This isn't the light of a transition within Er's own d or f shells, which wasn't calculated. By these energies so much of what the capture frees goes to phonons that it would hardly give light, so its peak and width are only for information. In our tests in GaN, this method's emission peaks were 0.15 to 0.9 eV too low.", "At a charge of +1 at least one starting structure didn't settle, or rearranged the whole cell, and is left out. The 4f electrons of Er are held in the core, so any band edge, level or trapping that they would bring is left out. No run was made at a negative charge, since the search stops where PBEsol shows no level of the defect's own for more electrons, so such a state isn't ruled out.", "The remaining notes are on the crystal's structure and ground state.", "The crystal's relaxation moved far from the starting structure."]}, "run_times": {"this_property": ["Our DFT code, r²SCAN single point, 2 runs (8 atoms): 22 s (200 k-points) and 46 s (48 k-points) on 4 vCPUs.", "Our DFT code, r²SCAN single point with band energies (8 atoms, 120 k-points, bands at 172 k-points): 19 s on 16 vCPUs (AMD EPYC).", "Our DFT code, r²SCAN single point with band energies (8 atoms, 120 k-points, bands at 5 k-points): 25 s on 4 vCPUs (AMD EPYC).", "Our DFT code, HSE06 single point with band energies (8 atoms, 75 k-points, bands at 2 k-points): 96 s on 16 vCPUs (AMD EPYC).", "Our DFT code, r²SCAN single point with band energies (8 atoms, 5×5×5 k-mesh, bands at 4 k-points): 16 s on 4 vCPUs (AMD EPYC).", "Our DFT code, r²SCAN DFPT Γ-point phonons, permittivity and Born charges with their ground state (8 atoms, 200 k-points, further k-points of its own for the field's response): 2.3 min on 16 vCPUs (AMD EPYC).", "pydefect, finite-size charge corrections, 11 runs: 2 to 4 s each on 4 vCPUs (AMD EPYC), summing to 29 s.", "Its runs, timed or not, include those on the perfect crystal, and any on an element, but not those behind its hull of competing phases."]}}